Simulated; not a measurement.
{"formula": "SrCaZn4", "space_group": "F-43m", "property": "Bader charges", "method": {"name": "r²SCAN, with Bader's analysis of the density", "program": "our DFT code", "known_error": "In our tests on over 100 crystals, our DFT code's and VASP's mean charges of an element differed by 0.01 e in the median, and by about 0.3 e at most, in perchlorates, where our DFT code's match a calculation with all the electrons."}, "notes": ["A Bader charge is not an oxidation state: in a salt it's usually smaller, and in an alloy it also counts how the atoms share the space.", "Our own script averages the atoms' charges, and gives any maximum of the density on a bond between two like atoms of a non-metal or metalloid to those atoms.", "Electrons between the atoms, as in an electride, count as an atom's unless the density has a maximum there."], "caution": "The crystal's structure or ground state is in some doubt; see the notes after the results.", "structure": {"cell": {"a": 7.95}, "sites": [["Sr", "4a", 0, 0, 0], ["Ca", "4c", 0.25, 0.25, 0.25], ["Zn", "16e", 0.6244, 0.6244, 0.6244]], "relaxed_in": "r²SCAN", "starting_structure": "a calculated one from the Alexandria database"}, "values": {"mean_charges_e": {"Sr": 1.22, "Ca": 1.3, "Zn": -0.63}, "mean_basin_volumes_Å3": {"Sr": 19.3, "Ca": 15.0, "Zn": 22.8}}, "ground_state": {"method": "r²SCAN", "program": "our DFT code", "energy_above_hull_meV_per_atom": 69, "magnetic_order": "none"}, "notes_on_the_results": {"notes": ["The remaining notes are on the crystal's structure and ground state.", "Another structure of this formula, one from Alexandria in space group Imm2, lies 60 meV per atom below the crystal."]}, "run_times": {"this_property": ["Our DFT code, r²SCAN single point with Bader charges (6 atoms, 9×9×9 k-mesh): 17 s on 4 vCPUs (Intel Xeon)."]}}